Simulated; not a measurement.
{"formula": "KBS4O14", "space_group": "Cc", "property": "spin–orbit splittings at the band edges", "method": {"name": "r²SCAN with spin–orbit coupling", "program": "dft", "known_error": "In our tests on 11 semiconductors with no atom heavier than tellurium, r²SCAN's split-off energies were typically 5% under the measured ones (in Carrier and Wei, arXiv:cond-mat/0403409), while its gaps are usually too narrow, and its spin splittings have had only one test against measurement (Sakano et al., arXiv:1205.3005)."}, "notes": ["The bands, and so the gap, were made self-consistent with spin–orbit coupling, with no atom moved.", "Coordinates of k are in the reciprocal axes of the conventional cell.", "The remaining notes are on the crystal's structure and ground state.", "The gap in r²SCAN is typically 20 to 30% too narrow, by our tests."], "structure": {"cell": {"a": 11.512, "b": 14.755, "c": 13.786, "beta": 94.48}, "sites": [["K", "4a", 0.0008, 0.0144, 0.0005], ["K", "4a", 0.0871, 0.4684, 0.577], ["B", "4a", 0.2594, 0.237, 0.8075], ["B", "4a", 0.3086, 0.2175, 0.295], ["S", "4a", 0.1491, 0.0799, 0.7625], ["S", "4a", 0.1815, 0.2168, 0.4501], ["S", "4a", 0.227, 0.4086, 0.8488], ["S", "4a", 0.2828, 0.1575, 0.1159], ["S", "4a", 0.3185, 0.3443, 0.1559], ["S", "4a", 0.3717, 0.3566, 0.7017], ["S", "4a", 0.3901, 0.0894, 0.8233], ["S", "4a", 0.4309, 0.2027, 0.4608], ["O", "4a", 0.053, 0.0411, 0.8059], ["O", "4a", 0.122, 0.133, 0.435], ["O", "4a", 0.133, 0.2876, 0.5032], ["O", "4a", 0.134, 0.4266, 0.7777], ["O", "4a", 0.1558, 0.1811, 0.7893], ["O", "4a", 0.1643, 0.0659, 0.6625], ["O", "4a", 0.1971, 0.1097, 0.0572], ["O", "4a", 0.2201, 0.2561, 0.3545], ["O", "4a", 0.2273, 0.4048, 0.1755], ["O", "4a", 0.2317, 0.3078, 0.8772], ["O", "4a", 0.2444, 0.4619, 0.9345], ["O", "4a", 0.2536, 0.2634, 0.0913], ["O", "4a", 0.2546, 0.1537, 0.2231], ["O", "4a", 0.2627, 0.0401, 0.8274], ["O", "4a", 0.2868, 0.2779, 0.7138], ["O", "4a", 0.3072, 0.1901, 0.5088], ["O", "4a", 0.3296, 0.4081, 0.6188], ["O", "4a", 0.3504, 0.4177, 0.799], ["O", "4a", 0.3582, 0.1863, 0.8542], ["O", "4a", 0.3657, 0.2927, 0.2471], ["O", "4a", 0.398, 0.1693, 0.3561], ["O", "4a", 0.4034, 0.1423, 0.1068], ["O", "4a", 0.4146, 0.3747, 0.1063], ["O", "4a", 0.4223, 0.0868, 0.7261], ["O", "4a", 0.4586, 0.2967, 0.4623], ["O", "4a", 0.4594, 0.0486, 0.9006], ["O", "4a", 0.4901, 0.3304, 0.7138], ["O", "4a", 0.5067, 0.1388, 0.5089]], "relaxed_in": "r²SCAN", "starting_structure": "a calculated one from the Materials Project"}, "values": {"r²SCAN_gap_without_the_coupling_eV": 6.59, "r²SCAN_gap_with_the_coupling_eV": 6.59, "valence_top_at": "near k = (0.5, 0, −0.33)", "conduction_bottom_at": "Γ", "valence_spin_splitting_meV": 0, "conduction_spin_splitting_meV": 0, "conduction_spin_splitting_coefficient_α_eV_Å": "under 0.05"}, "ground_state": {"method": "r²SCAN", "program": "dft", "energy_above_hull_meV_per_atom": 0, "magnetic_order": "none"}, "notes_on_the_results": {"notes": ["Without the coupling, neither edge is a threefold level that lies clear of the other bands, so no split-off energy is given.", "Spins at the valence edge: the band's two branches lie within 1 meV of each other. The edge is a valley away from the k-points at which time reversal makes them meet, so it has no linear coefficient.", "Spins at the conduction edge: the band's two branches lie within 1 meV of each other. Near Γ they have no splitting that is linear in k, or one with a coefficient under 0.05 eV Å."]}, "run_times": {"this_property": ["r²SCAN+SOC single point with band energies (80 atoms, 8 k-points, with a search for the band edges over many further k-points): 17 min on 16 vCPUs (Intel Xeon)."]}}